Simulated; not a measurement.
{"formula": "HfCo2RuB", "space_group": "P4/mmm", "property": "Mössbauer parameters", "of": {"nucleus": "99Ru"}, "method": {"name": "r²SCAN", "program": "dft", "known_error": "In our tests its isomer shifts missed 11 measured ones by 0.06 mm/s on average, of a range of 1.9."}, "notes": ["The parameters are for atoms at rest. Velocities are for the γ ray of 89.4 keV. The coupling is eQVzz, for the excited level's tabulated quadrupole moment Q of +231 mb (Stone, IAEA, INDC(NDS)-0833, 2021).", "The hyperfine field rests on the calculated magnetic order, leaves out its orbital and dipolar parts, which can be as large, and isn't given as a value. In our tests on two oxides, with parallel spins, it was 0.9 and 2.9 times the measured one.", "The isomer shift is against Ru metal, from the density at the nucleus by a straight line that is fitted to the measured shifts of 11 sites. Four of those are complex ions, which we calculated in salts of our own choice. We haven't compared this nucleus's calculated couplings with measured ones.", "Spin–orbit coupling is left out, which can move the gradients at and beside Hf. In our tests it moved some heavy elements' by next to nothing, and Bi's in Bi₂Se₃ by over half.", "The gradients are those of the magnetic state, whose order, uneven filling of the orbitals or slight distortion can give a site a gradient or an asymmetry that the structure's symmetry forbids.", "The remaining notes are on the crystal's structure and ground state.", "r²SCAN puts the magnetic metals Cr, Fe and Co too low in energy beside many of their compounds, so one that has been made can seem unstable, most of all where that element is among its competing phases.", "r²SCAN can give a metal moments that are too large, or that the real one lacks, and can choose the wrong order."], "caution": "The crystal's structure or ground state is in some doubt; see the notes after the results.", "structure": {"cell": {"a": 3.884, "c": 4.051}, "sites": [["Hf", "1a", 0, 0, 0], ["Co", "2e", 0, 0.5, 0.5], ["Ru", "1c", 0.5, 0.5, 0], ["B", "1d", 0.5, 0.5, 0.5]], "relaxed_in": "r²SCAN", "starting_structure": "a calculated one from the Alexandria database"}, "values": {"sites": {"Ru": {"isomer_shift_mm_per_s": -0.13, "quadrupole_coupling_mm_per_s": -0.65, "Vzz_1e21_V_per_m2": -8.39, "asymmetry": 0, "Vzz_axis": "along c (towards a neighbouring B)", "contact_hyperfine_field_T": null}}}, "ground_state": {"method": "r²SCAN", "program": "dft", "energy_above_hull_meV_per_atom": 117, "magnetic_order": "antiferromagnetic", "kind_of_order_is_decided_in_this_method": false}, "notes_on_the_results": {"notes": ["At Ru the calculation gives a contact hyperfine field of zero.", "By Löwdin's projections, Ru's d orbitals hold 7.41 electrons, and dxy + dx²−y² − (dxz + dyz)/2 − dz² is +0.29, with z along the axis of Vzz. These counts move charge from anions to cations, so they compare only between sites with like neighbours, and to about 0.03 electron. A positive imbalance makes Vzz more positive, but uneven p orbitals, which aren't counted, often outweigh it.", "The remaining notes are on the crystal's structure and ground state.", "The magnetic order is undecided, since the lowest states are too close to rank with confidence."]}, "run_times": {"this_property": ["r²SCAN single point with electric field gradients, 2 runs (10 atoms, spin-polarised): 32 s (1,536 k-points) and 45 s (3,150 k-points) on 16 vCPUs (AMD EPYC).", "r²SCAN single point (10 atoms, 726 k-points, spin-polarised): 67 s on 4 vCPUs (AMD EPYC).", "Together these used 25 vCPU-minutes."]}}